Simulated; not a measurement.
{"formula": "Co2ZnAl3", "space_group": "P4/mmm", "property": "magnetic ground state among collinear orders", "method": {"name": "r²SCAN", "program": "dft", "known_error": "On metals of V to Ni other than oxides and halides in our tests, it told rightly whether a magnet has a net moment or is an antiferromagnet in 82 of 96, made strong magnets' net moments 14% too large on average, and gave moments to 13 of 22 that have no magnetic order. Its competing phases and elements may have used any of our builds. Put on one zero, their energies agreed within 0.13 meV per atom in nine of ten, but about one magnetic run in fifty ended in another state."}, "notes": ["The moments are spins alone, and a site's is that within a sphere whose radius is about 0.4 of its atom's shortest bond.", "A label such as Al1 counts that element's sites, in the structure's order.", "r²SCAN puts the magnetic metals Cr, Fe and Co too low in energy beside many of their compounds, so one that has been made can seem unstable, most of all where that element is among its competing phases.", "Plain r²SCAN's moments in the antiferromagnetic metals that we tested were about right where the measured ones are large, but 1 to 2 μB too high where those are about 2 μB or less. Plain r²SCAN also gives moments, small or large, to many metals that have no magnetic order."], "caution": "Some of these results are doubtful; see the notes after them.", "values": {"magnetic_order": "antiferromagnetic", "kind_of_order_is_decided_in_this_method": true, "net_moment_μB_per_formula_unit": 0.0, "site_moments_μB": {"Co": [0.83, -0.83], "Al1": [0.04, -0.04]}, "list_of_orders": [{"order": "the ground state's order (spins opposed in none of the Co–Co pairs at 2.89 Å, none at 2.91 Å and all at 5.98 Å)", "energy_meV_per_magnetic_atom": -11.4}, {"order": "spins opposed in all of the Co–Co pairs at 2.89 Å, none at 2.91 Å and all at 5.98 Å", "energy_meV_per_magnetic_atom": -7.6}, {"order": "parallel spins", "energy_meV_per_magnetic_atom": 0}, {"order": "spins opposed in all of the Co–Co pairs at 2.89 Å, none at 2.91 Å and none at 5.98 Å", "energy_meV_per_magnetic_atom": 13.1}]}, "structure": {"cell": {"a": 2.915, "c": 8.833}, "sites": [["Co", "2g", 0, 0, 0.3369], ["Zn", "1a", 0, 0, 0], ["Al", "1d", 0.5, 0.5, 0.5], ["Al", "2h", 0.5, 0.5, 0.1936]], "relaxed_in": "r²SCAN", "starting_structure": "a calculated one from the Alexandria database"}, "ground_state": {"method": "r²SCAN", "program": "dft", "energy_above_hull_meV_per_atom": 52}, "notes_on_the_results": {"notes": ["By their coarse meshes of k-points, the list's energies can be several meV off.", "Spins are parallel out to 5.83 Å, and opposed in all of the Co–Co pairs at 5.95 Å and in none at 6.50 Å. The spins form (001) layers 2.9 to 6.0 Å apart, two up and two down.", "This is the lowest state found from 18 collinear starts. The list's distances and energies, per Co, are from rougher runs with fewer k-points, on the structure relaxed from parallel spins. With the two compared states relaxed and with the full k-points, this state lies 12.7 meV per Co below parallel spins. The list leaves out further states, from +58 up."]}}